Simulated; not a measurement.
{"formula": "Cu2ScInO4", "space_group": "P-3m1", "property": "point defect", "of": {"defect": "Sc vacancy"}, "method": {"name": "HSE06 supercell at one k-point, with the atoms held where r²SCAN left them after a search in PBEsol, and corrected for its size", "program": "VASP 6.6.1, with our DFT code for the band gap and the permittivities, and pydefect 0.10.1 for the correction", "known_error": "This sort of defect wasn't checked systematically, but donors' levels deeper than 0.1 eV were 0.3 eV from measured ones on average, and anion vacancies' 0.5 eV; it binds localised holes less deeply than our study in r²SCAN, by up to 2 eV in the widest gaps."}, "notes": ["Charges from +1 to −3 were calculated, in a supercell of 72 atoms whose images lie 9.8 Å apart. There, at one mean-value k-point, away from Γ, VASP relaxed 20 defect structures with PBEsol, and then, with r²SCAN, the best at each charge that the defect held. A relaxation stops, often at its first step in the second functional, once it is predicted to gain under 4 meV more in the first or 8 meV in the second, and that gain is counted. One that runs out of steps may have up to 50 meV left. The size correction (after Kumagai and Oba) uses a static permittivity of 7.3 to 12.2 by axis.", "At a charge of −1 or above, the vacancy's holes can bond the anions around it in many ways. So further starting structures brought those anions together, or moved one towards the empty site. The most promising new structures, if any, were also relaxed in r²SCAN, and count where it finds them clearly lower. A still lower one isn't ruled out.", "The remaining notes are on the crystal's structure and ground state.", "r²SCAN binds monovalent Cu in oxides too weakly against divalent Cu and the metal, by about 0.1 eV for each Cu atom in our test against measurement. So it makes Cu₂O unstable against CuO and Cu, though the real one is stable.", "r²SCAN puts Cu's and Ag's filled d levels too high, so such a compound's gap is typically 0.8 to 1.5 eV too narrow, and can close."], "caution": "Some of these results are doubtful; see the notes after them.", "values": {"host_band_gap_eV": 2.11, "stable_charges": null, "transition_levels": [{"charges": "0/-1", "above_valence_band_eV": null, "below_conduction_band_eV": null}, {"charges": "-1/-2", "above_valence_band_eV": null, "below_conduction_band_eV": null}, {"charges": "-2/-3", "above_valence_band_eV": 1.0, "below_conduction_band_eV": 1.11}]}, "structure": {"cell": {"a": 3.26, "c": 11.46}, "sites": [["Cu", "2d", "1/3", "2/3", 0.2455], ["Sc", "1a", 0, 0, 0], ["In", "1b", 0, 0, 0.5], ["O", "2d", "1/3", "2/3", 0.0871], ["O", "2d", "1/3", "2/3", 0.4056]], "relaxed_in": "r²SCAN", "starting_structure": "a calculated one from the Open Quantum Materials Database"}, "ground_state": {"method": "r²SCAN", "program": "our DFT code", "energy_above_hull_meV_per_atom": 19, "magnetic_order": "none"}, "notes_on_the_results": {"notes": ["VASP then ran HSE06 on two of the defect's structures and on the perfect cell, with the atoms held. Those are the states that were stable in r²SCAN or might become so, and the hybrid hasn't tested any other charge. The valence-band top is the perfect cell's highest level, moved by r²SCAN's step from its k-point to the true top, and the gap of 2.1 eV is HSE06's by our DFT code.", "As the Fermi level rises through the gap, the defect's charge seems to go from 0 to −1, then −2, then −3. (0/−1) isn't settled: at a charge of 0, a further hole may well be held like the one before it, but this method can't show by how much. (−1/−2) isn't settled: at a charge of −1, a further hole may well be held like the one before it, but this method can't show by how much. (−2/−3) lies 1.00 eV above the valence-band top and 1.11 eV below the conduction-band bottom. It isn't known whether the defect can turn positive.", "Counting from the valence-band top, the study from r²SCAN's energies, in the same gap, has (0/−1) not settled; (−1/−2) not settled; (−2/−3) at 1.20 eV. That study's energy at a charge of −2 isn't plain r²SCAN's, whose self-interaction tends to spread a carrier. The trapped hole's energy is taken from its orbital, as calculated in the same structure without that carrier. Not all of that study's levels are settled.", "At a charge of −3, its 6 nearest O (at first 2.13 Å away) move about 0.25 Å outwards. At a charge of −2, with one unpaired electron and 70% of the atoms' spin on one Cu and one O, its 6 nearest O (at first 2.13 Å away) move about 0.25 Å outwards.", "With self-interaction taken out, the study in r²SCAN traps a hole 1.20 eV from the valence-band top, at a charge of −2. Methods can differ by half an eV or more on such a carrier, even on one structure.", "The study in r²SCAN has these doubts, which the hybrid hasn't tested. With the Fermi level at the valence-band top, Cu on Sc's site and a distant vacancy of Cu together cost 2.6 eV less, so there this vacancy may turn into such a pair."]}, "run_times": {"this_property": ["Our DFT code, r²SCAN single point (8 atoms, 98 k-points): 5 s on 4 vCPUs (Intel Xeon).", "Our DFT code, HSE06 single point with band energies (8 atoms, 192 k-points, bands at 4 k-points): 53 s on 16 vCPUs (Intel Xeon).", "Our DFT code, r²SCAN single point with band energies (8 atoms, 225 k-points, bands at 4 k-points): 4 s on 4 vCPUs (Intel Xeon).", "Our DFT code, r²SCAN DFPT Γ-point phonons, permittivity and Born charges with their ground state (8 atoms, 192 k-points, further k-points of its own for the field's response): 23 s on 16 vCPUs (AMD EPYC).", "pydefect, finite-size charge corrections, 27 runs: 2 to 7 s each on 4 vCPUs, summing to 75 s.", "Its runs, timed or not, include those on the perfect crystal, and the semilocal search for the defect's structures."]}}